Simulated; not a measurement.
{"formula": "Cs2TiF6", "space_group": "P-3m1", "property": "spin–orbit splittings at the band edges", "method": {"name": "r²SCAN with spin–orbit coupling", "program": "dft", "known_error": "In our tests on 11 semiconductors with no atom heavier than tellurium, r²SCAN's split-off energies were typically 5% under the measured ones (in Carrier and Wei, arXiv:cond-mat/0403409), while its gaps are usually too narrow, and its spin splittings have had only one test against measurement (Sakano et al., arXiv:1205.3005)."}, "notes": ["The bands, and so the gap, were made self-consistent with spin–orbit coupling, with no atom moved.", "The crystal has an inversion, which with time reversal keeps every level twofold, so no band's spins are split.", "The remaining notes are on the crystal's structure and ground state.", "The gap of a halide in r²SCAN is typically 25 to 35% too narrow, by our tests."], "caution": "The crystal's structure or ground state is in some doubt; see the notes after the results.", "values": {"r²SCAN_gap_without_the_coupling_eV": 5.56, "r²SCAN_gap_with_the_coupling_eV": 5.53, "valence_top_at": "Γ", "conduction_bottom_at": "Γ", "valence_spin_splitting_meV": 0, "valence_spin_splitting_coefficient_α_eV_Å": 0, "conduction_spin_splitting_meV": 0, "conduction_spin_splitting_coefficient_α_eV_Å": 0}, "structure": {"cell": {"a": 6.206, "c": 4.979}, "sites": [["Cs", "2d", "1/3", "2/3", 0.3003], ["Ti", "1a", 0, 0, 0], ["F", "6i", 0.1447, 0.8553, 0.7885]], "relaxed_in": "r²SCAN", "starting_structure": "a measured one from the Crystallography Open Database"}, "ground_state": {"method": "r²SCAN", "program": "dft", "energy_above_hull_meV_per_atom": 0, "magnetic_order": "none"}, "notes_on_the_results": {"notes": ["Without the coupling, the conduction edge at L has three levels within 96 meV. With it, the second pair of levels there lies 66 meV higher than the first, and the third 106 meV higher. The closest fit to one threefold level has a split-off energy of 37 meV. That doesn't count as a value, since unrelated levels can fit so small an energy by chance.", "Without the coupling, the valence edge isn't a threefold level that lies clear of the other bands, so it gets no split-off energy.", "The remaining notes are on the crystal's structure and ground state.", "Learned potentials relaxed some other structures of this formula and put them higher, and DFT didn't calculate them, so one may still be lower."]}, "run_times": {"this_property": ["r²SCAN+SOC single point with band energies (9 atoms, 80 k-points, with a search for the band edges over many further k-points): 6 s on 16 vCPUs (AMD EPYC)."]}}